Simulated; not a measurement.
{"formula": "CmPSe4", "space_group": "P-1", "property": "electric field gradients and quadrupole couplings", "method": {"name": "r²SCAN+rVV10", "program": "dft", "known_error": "In our tests on 74 crystals, none a known magnet or with a U, 83 quadrupole couplings lay typically 10% from the measured ones, but small ones can be far off, and in four salts with nearly degenerate d orbitals Fe's Mössbauer splittings were mostly 1.6 to 3 times too large."}, "notes": ["The gradients are for atoms at rest. Vzz is the tensor's principal value of largest size. A site's number counts its element's sites in the structure's order.", "Spin–orbit coupling is left out, which can move the gradients at and beside Cm. In our tests it moved some heavy elements' by next to nothing, and Bi's in Bi₂Se₃ by over half.", "The gradients are those of the magnetic state, whose order, uneven filling of the orbitals or slight distortion can give a site a gradient or an asymmetry that the structure's symmetry forbids. Where it makes a site's atoms differ, the largest is given.", "The remaining notes are on the crystal's structure and ground state.", "Nearly all the compounds of Cm from which the hull is built are copies of like elements' compounds, so a missing competing phase is likelier than usual.", "The gap in r²SCAN+rVV10 is typically 20 to 30% too narrow, by our tests.", "r²SCAN+rVV10 can choose the wrong magnetic order, or give one to a crystal that really has none."], "structure": {"cell": {"a": 6.857, "b": 6.722, "c": 7.219, "alpha": 87.32, "beta": 86.64, "gamma": 84.91}, "sites": [["Cm", "2i", 0.2166, 0.2085, 0.0642], ["P", "2i", 0.2411, 0.6985, 0.2085], ["Se", "2i", 0.0216, 0.0911, 0.7333], ["Se", "2i", 0.2364, 0.6263, 0.9097], ["Se", "2i", 0.2561, 0.4339, 0.3906], ["Se", "2i", 0.4828, 0.8898, 0.2487]], "relaxed_in": "r²SCAN+rVV10", "starting_structure": "a guess, made by putting other elements into another crystal's structure, with its cell estimated from like compounds, by learned potentials and a fit to DFT's volumes"}, "values": {"sites": {"Cm": {"Vzz_1e21_V_per_m2": null}, "P": {"Vzz_1e21_V_per_m2": -1.66, "asymmetry": 0.48, "Vzz_axis": "towards a neighbouring Se"}, "Se1": {"Vzz_1e21_V_per_m2": 41.8, "asymmetry": 0.08}, "Se2": {"Vzz_1e21_V_per_m2": 42.1, "asymmetry": 0.04}, "Se3": {"Vzz_1e21_V_per_m2": 46.4, "asymmetry": 0.14}, "Se4": {"Vzz_1e21_V_per_m2": 42.8, "asymmetry": 0.06}}}, "ground_state": {"method": "r²SCAN+rVV10", "program": "dft", "energy_above_hull_meV_per_atom": 0, "magnetic_order": "antiferromagnetic"}, "notes_on_the_results": {"notes": ["In 10²¹ V/m², Vzz comes out as −18.6 (asymmetry 0.60) at Cm. That isn't given as a value, since the f shell may be partly filled, and this calculation can't be relied on for which of its orbitals are filled.", "By Löwdin's projections, P's p orbital along the axis of Vzz holds 0.99 electrons, and the two across it 0.98 each on average. These counts move charge from anions to cations, so they compare only between sites with like neighbours, and to about 0.03 electron. In our tests an imbalance of under 0.2 electron followed the gradient poorly."]}, "run_times": {"this_property": ["r²SCAN+rVV10 single point with electric field gradients (12 atoms, 128 k-points, spin-polarised): 3.2 min on 16 vCPUs (Intel Xeon).", "r²SCAN+rVV10 single point (12 atoms, 128 k-points, spin-polarised): 3.5 min on 16 vCPUs (Intel Xeon).", "Together these used 1.8 vCPU-hours."]}}